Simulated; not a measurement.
{"formula": "Sr2Fe2Ge2N", "space_group": "C2/m", "property": "altermagnetism and spin splitting", "method": {"name": "r²SCAN", "program": "dft", "known_error": "Its classing of a given order agreed with a second analysis for all 137 antiferromagnets in our tests, so it is as sure as the calculated order and structure."}, "notes": ["The remaining notes are on the crystal's structure and ground state.", "r²SCAN can give a metal moments that are too large, or that the real one lacks, and can choose the wrong order."], "values": {"is_altermagnet": false, "largest_spin_moment_within_a_sphere_μB": 2.49}, "structure": {"cell": {"a": 11.387, "b": 4.14, "c": 7.294, "beta": 127.18}, "sites": [["Sr", "4i", 0.4434, 0, 0.7068], ["Fe", "4i", 0.1846, 0, 0.0787], ["Ge", "4i", 0.177, 0, 0.7368], ["N", "2a", 0, 0, 0]], "relaxed_in": "r²SCAN", "starting_structure": "a calculated one, made by putting other elements into a structure from the Materials Project or the Crystallography Open Database and relaxing it with the learned potential PET-OMat"}, "ground_state": {"method": "r²SCAN", "program": "dft", "energy_above_hull_meV_per_atom": 0, "magnetic_order": "antiferromagnetic"}, "notes_on_the_results": {"notes": ["In the calculated order, spins are opposed in all of the Fe–Fe pairs at 3.14 Å and in all at 3.63 Å. The real crystal's pattern can be another.", "It isn't an altermagnet, since a translation takes one spin's atoms to the other's, which makes the two spins' bands the same at every k-point. None of the orders that were searched is one."]}}